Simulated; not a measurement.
{"material": "amorphous SiO₂/largely crystalline HfO₂ with an oxide layer of 75% Ge and 25% Po", "family": "dipole layers between amorphous silica and largely crystalline hafnia", "design": {"dopant": "Po", "codopant": "Ge", "share": 75}, "added_cations_1e14_per_cm2": {"Ge": 5.44, "Po": 1.81}, "method": "Learned potentials made this structure. NEP89 quenched the two films, and PET-MAD relaxed them, and then, with every mass set to 25 u, melted the middle of the stack at 5000 K, held it at 3200 K for 4.5 ps, cooled it to 1400 K in 9 ps and then to 100 K, and relaxed it. r²SCAN at 500 eV (PAW, Γ point, dipole correction) then relaxed it for up to 12 steps, towards 0.12 eV/Å. Atoms tagged 0 stayed where the potentials put them, and those tagged 2 moved as one body. The undoped stacks' and crystalline oxides' values were calculated beforehand in the DFT code, with the same PAW files. A threshold shift is the vacuum step of a blank, which is the same stack with a layer of HfO₂, less this stack's.", "check_against_measurements": "This method missed its check: for six elements, differences between mean shifts were 0.32 V off, where 0.25 was allowed and predicting no change gives 0.44. That supports a large change's direction, and not its size. The other quantities are unchecked. No measured shift was compared for Ge. No measured shift was compared for Po.", "limits": "There is no silicon channel, gate metal or fixed charge, and the layer was put at the interface by hand. The potentials have no explicit long-range electrostatics. PET-MAD's energies favour large dipoles more than r²SCAN's do, so it probably exaggerates differences between layers. The slab's free faces can set its gap. The melt's height is fixed by an assumed volume for each oxide, which the added thickness mostly repeats.", "note": "This is one small glass. Its step scatters from glass to glass by 0.6 to 1.2 V, depending on the layer, so only the mean of many is a prediction. A state's shares are as the DFT code divides it among the atoms, and another division would give other shares.", "zero_of_the_shifts": "The blank only adds HfO₂ to HfO₂, which should shift nothing, yet its vacuum step lies 0.26 ± 0.05 V from that of the stack with no layer, for an unknown cause. So the zero of these shifts is unsure by about that much, and those from the blank were mostly more negative than the measured ones.", "threshold_shift_of_all_cells_V": {"mean": -0.609, "standard_error": 0.074, "cells": 126, "mean_from_the_stack_with_no_layer": -0.348}, "r2SCAN": {"vacuum_step_hafnia_less_silica_eV": -1.014, "slab_gap_eV": 3.614, "highest_filled_state_shares": {"O": 0.94, "Si": 0.0, "Hf": 0.05, "Ge": 0.01, "Po": 0.0}, "lowest_empty_state_shares": {"O": 0.46, "Si": 0.03, "Hf": 0.01, "Ge": 0.03, "Po": 0.48}, "threshold_shift_V": -0.844, "largest_force_left_eV_per_angstrom": 0.088, "dopants": {"Ge": {"effective_coordination_number": 4.24, "oxygen_bond_angstrom": 1.78, "share_of_its_oxygens_on_Si": 0.33, "share_of_its_oxygens_on_Hf": 0.62}, "Po": {"effective_coordination_number": 3.23, "oxygen_bond_angstrom": 2.022, "share_of_its_oxygens_on_Si": 0.5, "share_of_its_oxygens_on_Hf": 0.17}}, "Si_O_Si_bridges": 41, "oxygens_on_one_Si": 14, "O_O_bonds": 0}, "structure_from_the_learned_potentials": {"cell_angstrom": [10.5, 10.5, 29.0], "elements": "O O Si O Si O O O O O Si Si O O O O O O O Si O O Si O O O O O Si O O O O Si O Si O Si O O Si O O O Si O O O Si O Si Si Si Si Si O O O O O O O O O Si Si Si Si O Si O Si Hf O O O Hf Hf O O O O O O Hf Hf O O O O O O O O O O O O O O O Hf Hf O O Hf Hf O O Hf Hf O O O Hf O O Hf Hf Hf O Hf O O O O O Hf O O Hf Hf O Hf O O O O Hf Hf O O Hf Hf O Ge O Po O O O Ge O O Ge O O O O Ge Po O O O Ge O O Ge", "tags": "000100110111100000111011001101010000010101100100101111111100111110000000112212212121222121111221222222112111122221221122112121122211211112121112111111111111111111111111", "positions_angstrom": [[3.497, 2.172, 6.113], [4.709, 10.22, 8.44], [0.591, 2.062, 8.474], [7.451, 2.594, 9.005], [2.102, 1.363, 6.123], [1.678, 7.81, 5.015], [0.851, 1.961, 10.04], [2.948, 3.558, 10.126], [9.574, 1.588, 8.131], [8.405, 0.72, 10.506], [6.921, 3.992, 9.553], [9.343, 5.113, 11.354], [5.583, 3.899, 10.439], [1.025, 2.388, 5.457], [9.637, 4.157, 6.206], [4.038, 8.484, 5.667], [7.383, 0.137, 8.082], [5.687, 0.768, 6.273], [5.247, 8.148, 10.245], [4.118, 4.457, 10.782], [10.058, 6.144, 10.283], [10.448, 8.305, 8.748], [4.674, 1.005, 9.453], [8.039, 4.602, 10.549], [1.365, 6.654, 7.395], [8.922, 6.267, 7.826], [7.936, 7.666, 9.818], [2.436, 7.967, 9.664], [2.509, 8.99, 5.773], [1.017, 7.324, 14.227], [2.26, 10.498, 5.248], [3.297, 1.019, 10.291], [4.19, 7.248, 8.043], [8.236, 1.189, 8.95], [9.948, 6.637, 5.48], [6.011, 10.142, 7.414], [7.526, 5.428, 5.786], [3.973, 7.389, 9.596], [5.747, 3.474, 6.187], [7.09, 9.327, 11.64], [4.978, 2.168, 6.727], [9.027, 5.961, 12.712], [10.255, 3.843, 11.815], [4.911, 2.234, 8.37], [9.001, 5.64, 6.334], [6.572, 6.828, 12.055], [5.216, 6.1, 6.147], [1.629, 1.094, 7.671], [0.454, 2.764, 12.835], [0.963, 3.523, 7.834], [6.731, 7.952, 10.898], [9.336, 7.112, 9.155], [7.09, 0.437, 11.482], [2.298, 2.208, 10.727], [1.071, 8.33, 15.524], [3.89, 5.962, 10.29], [3.912, 4.469, 12.345], [1.935, 2.343, 12.289], [6.573, 4.87, 8.24], [2.074, 9.091, 7.325], [5.332, 4.531, 16.187], [5.821, 0.927, 10.598], [3.112, 3.681, 15.452], [5.207, 2.711, 14.094], [4.163, 3.537, 16.753], [6.244, 4.941, 6.633], [4.938, 7.596, 6.675], [1.471, 7.997, 8.321], [6.199, 8.6, 6.947], [1.042, 6.544, 5.796], [1.518, 5.007, 5.512], [0.704, 3.779, 6.232], [9.953, 9.052, 19.87], [1.259, 1.894, 16.65], [6.371, 6.502, 22.17], [9.871, 3.979, 21.98], [8.112, 0.835, 18.383], [8.121, 5.387, 22.462], [8.117, 9.266, 23.916], [2.883, 0.259, 18.515], [6.371, 3.978, 21.978], [8.137, 4.788, 20.326], [2.87, 6.501, 22.172], [0.201, 9.657, 15.096], [4.62, 5.388, 22.462], [1.119, 0.139, 22.448], [8.124, 6.827, 23.982], [4.703, 10.339, 20.396], [9.87, 1.258, 22.162], [3.413, 4.246, 17.96], [7.822, 8.068, 14.398], [1.016, 0.041, 20.356], [9.956, 10.263, 18.214], [4.618, 9.267, 23.92], [4.621, 6.826, 23.985], [1.334, 2.781, 19.614], [6.368, 9.23, 21.966], [4.619, 4.013, 23.931], [9.871, 6.504, 22.16], [4.618, 1.571, 23.977], [9.871, 9.233, 21.964], [6.371, 7.976, 23.553], [4.637, 4.63, 14.141], [4.567, 5.149, 20.415], [2.87, 9.228, 21.966], [6.977, 8.826, 16.144], [10.04, 4.027, 19.808], [1.146, 8.081, 19.552], [6.302, 9.881, 18.344], [1.119, 5.387, 22.461], [9.871, 7.975, 23.547], [1.121, 4.013, 23.933], [1.12, 1.57, 23.979], [3.671, 8.897, 13.412], [2.87, 7.976, 23.553], [2.87, 1.254, 22.161], [7.54, 2.861, 15.698], [6.434, 1.425, 14.807], [9.87, 2.72, 23.56], [6.37, 2.72, 23.558], [9.616, 5.693, 18.458], [0.96, 1.164, 18.503], [8.119, 4.013, 23.934], [9.523, 2.34, 18.743], [2.869, 3.977, 21.977], [4.435, 2.69, 19.87], [5.263, 7.789, 15.96], [4.619, 0.138, 22.446], [1.116, 6.826, 23.982], [6.37, 1.254, 22.164], [6.115, 8.557, 19.905], [4.865, 1.086, 18.789], [8.12, 1.571, 23.981], [2.892, 4.11, 19.866], [1.145, 5.169, 20.343], [4.276, 7.962, 19.605], [2.565, 8.789, 15.968], [1.119, 9.266, 23.919], [6.211, 4.166, 19.751], [8.12, 0.141, 22.447], [6.317, 6.49, 19.361], [8.239, 10.469, 20.242], [2.769, 9.162, 19.857], [2.87, 2.72, 23.556], [7.249, 4.759, 17.872], [1.372, 3.36, 15.777], [7.912, 7.515, 17.251], [2.464, 7.382, 12.795], [4.692, 2.038, 16.957], [3.552, 6.366, 14.187], [6.652, 5.33, 14.337], [10.101, 5.875, 16.744], [8.798, 5.413, 15.681], [5.332, 10.183, 15.196], [7.242, 4.517, 16.081], [0.298, 7.472, 16.657], [10.131, 1.387, 13.063], [1.05, 9.202, 12.224], [7.678, 0.251, 16.347], [7.924, 6.429, 18.668], [9.955, 9.842, 13.186], [0.602, 3.54, 14.242], [8.335, 7.818, 19.825], [0.847, 4.663, 16.799], [7.586, 6.589, 13.502], [6.705, 2.182, 18.973], [7.219, 0.991, 12.982], [4.146, 8.829, 15.137]]}, "structure_after_r2SCAN": {"cell_angstrom": [10.5, 10.5, 29.0], "elements": "O O Si O Si O O O O O Si Si O O O O O O O Si O O Si O O O O O Si O O O O Si O Si O Si O O Si O O O Si O O O Si O Si Si Si Si Si O O O O O O O O O Si Si Si Si O Si O Si Hf O O O Hf Hf O O O O O O Hf Hf O O O O O O O O O O O O O O O Hf Hf O O Hf Hf O O Hf Hf O O O Hf O O Hf Hf Hf O Hf O O O O O Hf O O Hf Hf O Hf O O O O Hf Hf O O Hf Hf O Ge O Po O O O Ge O O Ge O O O O Ge Po O O O Ge O O Ge", "tags": "000100110111100000111011001101010000010101100100101111111100111110000000112212212121222121111221222222112111122221221122112121122211211112121112111111111111111111111111", "positions_angstrom": [[3.497, 2.172, 6.113], [4.709, 10.22, 8.44], [0.591, 2.062, 8.474], [7.46, 2.604, 9.028], [2.102, 1.363, 6.123], [1.678, 7.81, 5.015], [0.855, 1.956, 10.035], [2.955, 3.546, 10.118], [9.574, 1.588, 8.131], [8.412, 0.726, 10.505], [6.917, 4.003, 9.567], [9.342, 5.174, 11.337], [5.577, 3.913, 10.451], [1.025, 2.388, 5.457], [9.637, 4.157, 6.206], [4.038, 8.484, 5.667], [7.383, 0.137, 8.082], [5.687, 0.768, 6.273], [5.233, 8.154, 10.258], [4.103, 4.462, 10.792], [10.055, 6.18, 10.254], [10.448, 8.305, 8.748], [4.667, 1.009, 9.453], [8.024, 4.651, 10.555], [1.365, 6.654, 7.395], [8.922, 6.267, 7.826], [7.924, 7.704, 9.796], [2.438, 7.97, 9.66], [2.509, 8.99, 5.773], [1.103, 7.533, 14.242], [2.26, 10.498, 5.248], [3.297, 1.013, 10.302], [4.19, 7.248, 8.043], [8.236, 1.189, 8.95], [9.948, 6.637, 5.48], [6.011, 10.142, 7.414], [7.526, 5.428, 5.786], [3.972, 7.388, 9.592], [5.747, 3.474, 6.187], [7.083, 9.37, 11.631], [4.978, 2.168, 6.727], [9.075, 6.055, 12.68], [10.277, 3.922, 11.762], [4.911, 2.234, 8.37], [9.001, 5.64, 6.334], [6.611, 6.895, 12.074], [5.216, 6.1, 6.147], [1.629, 1.094, 7.671], [0.475, 2.9, 12.831], [0.963, 3.523, 7.834], [6.731, 7.994, 10.892], [9.322, 7.136, 9.14], [7.089, 0.478, 11.478], [2.295, 2.206, 10.732], [1.123, 8.556, 15.529], [3.892, 5.959, 10.264], [3.868, 4.508, 12.345], [1.921, 2.378, 12.284], [6.573, 4.87, 8.24], [2.074, 9.091, 7.325], [5.39, 4.705, 16.142], [5.819, 0.947, 10.587], [3.216, 3.837, 15.313], [5.37, 2.959, 14.006], [4.251, 3.648, 16.624], [6.244, 4.941, 6.633], [4.938, 7.596, 6.675], [1.471, 7.997, 8.321], [6.199, 8.6, 6.947], [1.042, 6.544, 5.796], [1.518, 5.007, 5.512], [0.704, 3.779, 6.232], [10.05, 9.194, 19.747], [1.334, 2.176, 16.597], [6.45, 6.604, 22.052], [9.95, 4.081, 21.862], [8.214, 0.991, 18.26], [8.2, 5.488, 22.344], [8.196, 9.368, 23.798], [2.969, 0.423, 18.39], [6.45, 4.079, 21.86], [8.219, 4.92, 20.218], [2.95, 6.603, 22.054], [0.325, 9.915, 15.074], [4.699, 5.489, 22.344], [1.198, 0.241, 22.33], [8.203, 6.929, 23.864], [4.81, 10.48, 20.261], [9.949, 1.36, 22.044], [3.405, 4.242, 17.824], [7.916, 8.231, 14.356], [1.1, 0.176, 20.234], [10.052, 10.422, 18.097], [4.697, 9.368, 23.802], [4.7, 6.928, 23.867], [1.394, 2.904, 19.564], [6.447, 9.332, 21.849], [4.698, 4.115, 23.813], [9.95, 6.606, 22.042], [4.697, 1.673, 23.859], [9.95, 9.334, 21.847], [6.45, 8.078, 23.435], [4.701, 4.854, 14.071], [4.637, 5.254, 20.284], [2.95, 9.329, 21.848], [7.004, 8.994, 16.128], [10.123, 4.158, 19.719], [1.238, 8.227, 19.435], [6.39, 9.989, 18.177], [1.198, 5.489, 22.343], [9.95, 8.076, 23.429], [1.2, 4.115, 23.815], [1.199, 1.672, 23.861], [3.607, 9.212, 13.423], [2.95, 8.078, 23.435], [2.949, 1.355, 22.043], [7.628, 3.028, 15.655], [6.47, 1.614, 14.797], [9.95, 2.822, 23.442], [6.449, 2.821, 23.44], [9.698, 5.826, 18.358], [1.043, 1.328, 18.403], [8.198, 4.114, 23.817], [9.606, 2.486, 18.63], [2.948, 4.079, 21.859], [4.508, 2.805, 19.741], [5.303, 7.955, 15.852], [4.698, 0.239, 22.328], [1.195, 6.927, 23.864], [6.449, 1.356, 22.046], [6.217, 8.692, 19.786], [4.938, 1.22, 18.666], [8.199, 1.672, 23.863], [2.96, 4.237, 19.758], [1.224, 5.302, 20.219], [4.369, 8.125, 19.456], [2.625, 8.968, 15.996], [1.198, 9.367, 23.801], [6.292, 4.269, 19.655], [8.199, 0.242, 22.329], [6.397, 6.638, 19.304], [8.301, 10.595, 20.105], [2.859, 9.301, 19.73], [2.949, 2.821, 23.438], [7.328, 4.902, 17.796], [1.472, 3.622, 15.699], [7.922, 7.632, 17.177], [2.462, 7.694, 12.765], [4.851, 2.165, 16.781], [3.663, 6.608, 13.992], [6.724, 5.508, 14.339], [10.172, 6.096, 16.66], [8.885, 5.573, 15.611], [5.355, 10.382, 15.201], [7.311, 4.688, 16.011], [0.269, 7.737, 16.631], [10.09, 1.589, 13.151], [0.969, 9.424, 12.217], [7.782, 0.403, 16.223], [7.996, 6.549, 18.601], [9.944, 10.069, 13.254], [0.686, 3.766, 14.17], [8.443, 7.952, 19.716], [1.038, 5.025, 16.621], [7.681, 6.735, 13.501], [6.784, 2.314, 18.859], [7.228, 1.05, 12.965], [4.175, 9.043, 15.111]]}, "run_times": ["melt and quench of 2 cells with the learned potential PET-MAD, 64 runs (168 atoms): 3,401 to 5,595 s each on 4 vCPUs (AMD EPYC, Intel Xeon).", "r²SCAN relaxation, 128 runs (168 atoms): 415 to 2,333 s each on 16 vCPUs (AMD EPYC, Intel Xeon).", "HSE06 single point, 4 runs (168 atoms): 967 to 1,011 s each on 16 vCPUs (AMD EPYC)."]}